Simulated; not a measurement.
{"formula": "MnTa2O6", "space_group": "P2/c", "property": "altermagnetism and spin splitting", "method": {"name": "r²SCAN+U (U = 1.7 eV on Mn)", "program": "dft", "known_error": "Its classing of a given order agreed with a second analysis for all 137 antiferromagnets in our tests, so it is as sure as the calculated order and structure."}, "notes": ["The values leave out spin–orbit coupling.", "The remaining notes are on the crystal's structure and ground state.", "In our tests on oxides of divalent Mn or Ni, the gap in r²SCAN with a U was mostly too narrow, by up to 1.8 eV.", "r²SCAN+U can choose the wrong magnetic order, or give one to a crystal that really has none."], "values": {"is_altermagnet": false, "largest_spin_moment_within_a_sphere_μB": 4.18, "best_other_order_less_best_altermagnet_meV_per_magnetic_atom": -1.2}, "structure": {"cell": {"a": 7.068, "b": 5.748, "c": 10.759, "beta": 104.7}, "sites": [["Mn", "4g", 0.1532, 0.1839, 0.0812], ["Ta", "2e", 0, 0.6867, 0.25], ["Ta", "2f", 0.5, 0.8508, 0.25], ["Ta", "4g", 0.3362, 0.3341, 0.422], ["O", "4g", 0.0142, 0.1139, 0.8861], ["O", "4g", 0.0618, 0.4035, 0.379], ["O", "4g", 0.3001, 0.3676, 0.7806], ["O", "4g", 0.3331, 0.1168, 0.2832], ["O", "4g", 0.3619, 0.1289, 0.5648], ["O", "4g", 0.3816, 0.3959, 0.0496]], "relaxed_in": "r²SCAN+U (U = 1.7 eV on Mn)", "starting_structure": "a calculated one from the Materials Project"}, "ground_state": {"method": "r²SCAN+U", "program": "dft", "energy_above_hull_meV_per_atom": 22, "magnetic_order": "antiferromagnetic"}, "notes_on_the_results": {"notes": ["In the calculated order, spins are opposed in all of the Mn–Mn pairs at 3.21 Å and in all at 4.36 Å. The real crystal's pattern can be another.", "It isn't an altermagnet, since an inversion takes one spin's atoms to the other's, which makes the two spins' bands the same at every k-point. Of the orders that were searched, the best altermagnet lies 1.2 meV per Mn higher. That compares the best order of each sort on the structure and k-points of the search's rougher runs, and so leaves out what each gains by relaxing.", "The remaining notes are on the crystal's structure and ground state.", "The crystal lies 22 meV per atom above another structure of this formula, a measured one (COD 8103683) in space group Pbcn."]}}